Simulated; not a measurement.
{"formula": "CaCuN", "space_group": "P4_2/mmc", "property": "phonon spectrum", "method": {"name": "harmonic phonons by finite displacements in r²SCAN", "program": "The DFT code for the forces and phonopy 4.13 for the interpolation, with our own scripts for the force constants and sums", "known_error": "In our tests of r²SCAN on insulators without moments, the highest optical frequency at Γ, without any longitudinal shift, was typically 1.3% from the measured one (91 crystals) and the entropy at 298 K 1.2% (62), with nine in ten within about 6 and 4%, but one soft polar mode was 30% too low."}, "notes": ["The force constants are from frozen waves at 8 distinct wavevectors, on a superlattice that is at least 10 Å across.", "The LO–TO splitting is from Born charges and ε∞ found by perturbation theory with r²SCAN.", "The optical frequencies at Γ are without the shift of the longitudinal modes.", "The sums over the modes are given whether or not the crystal survives to each temperature, and leave out anharmonicity and thermal expansion.", "An instability between the calculated wavevectors could be missed, as could a weak one to a uniform strain.", "The Debye temperature is that of a Debye spectrum with the same mean frequency, and can lie far from the usual one, which rests on the sound waves.", "The dispersion's lines are in the reciprocal axes of the conventional cell, and run from Γ up to the wave that doubles the primitive cell. A point with * is interpolated, which is least sure for the lowest branches, and can make a real mode imaginary. At ζ = 0 the longitudinal modes have their shift for that direction."], "caution": "The crystal's structure or ground state is in some doubt; see the notes after the results.", "values": {"has_imaginary_modes": false, "highest_frequency_cm-1": 804, "optical_frequencies_at_gamma_cm-1": [75, 115, 115, 159, 164, 164, 181, 181, 306, 306, 307, 311, 317, 726, 726], "highest_longitudinal_frequency_at_gamma_cm-1": 784, "frequencies_at_zone_boundary_cm-1": {"Z": [68, 68, 82, 82, 88, 88, 152, 152, 200, 200, 206, 206, 304, 304, 373, 373, 726, 726], "X": [68, 97, 108, 125, 143, 155, 162, 168, 192, 253, 259, 279, 294, 315, 334, 363, 712, 797], "R": [84, 86, 108, 114, 134, 161, 177, 191, 203, 226, 250, 278, 293, 313, 347, 351, 713, 795], "M": [129, 138, 138, 157, 177, 206, 206, 222, 222, 257, 267, 267, 318, 346, 346, 389, 784, 792], "A": [138, 138, 143, 143, 203, 203, 221, 221, 227, 227, 270, 270, 346, 346, 353, 353, 788, 788]}, "dispersion_cm-1": {"(ζ, 0, 0)": {"ζ = 0": [0, 0, 0, 75, 115, 115, 159, 164, 177, 181, 181, 306, 307, 311, 317, 328, 726, 784], "ζ = 1/8*": [33, 37, 72, 76, 121, 140, 159, 164, 179, 189, 197, 302, 305, 309, 311, 333, 727, 792], "ζ = 1/4*": [55, 69, 91, 93, 131, 159, 163, 174, 196, 202, 245, 288, 299, 302, 313, 341, 726, 804], "ζ = 3/8*": [65, 95, 96, 122, 132, 158, 161, 170, 201, 240, 257, 280, 297, 315, 324, 351, 718, 802], "ζ = 1/2": [68, 97, 108, 125, 143, 155, 162, 168, 192, 253, 259, 279, 294, 315, 334, 363, 712, 797]}, "(ζ, ζ, 0)": {"ζ = 0": [0, 0, 0, 75, 115, 115, 159, 164, 177, 181, 181, 306, 307, 311, 317, 328, 726, 784], "ζ = 1/8*": [48, 67, 75, 91, 142, 147, 159, 186, 188, 189, 197, 300, 301, 306, 311, 333, 744, 787], "ζ = 1/4": [87, 98, 103, 126, 161, 177, 195, 203, 206, 241, 252, 290, 290, 291, 316, 353, 770, 792], "ζ = 3/8*": [114, 127, 137, 141, 166, 205, 208, 214, 219, 254, 273, 274, 317, 318, 328, 379, 782, 793], "ζ = 1/2": [129, 138, 138, 157, 177, 206, 206, 222, 222, 257, 267, 267, 318, 346, 346, 389, 784, 792]}, "(0, 0, ζ)": {"ζ = 0": [0, 0, 0, 75, 115, 115, 164, 164, 164, 181, 181, 306, 306, 307, 317, 388, 726, 726], "ζ = 1/8*": [19, 19, 35, 76, 112, 112, 160, 160, 166, 185, 185, 288, 305, 305, 333, 387, 726, 726], "ζ = 1/4*": [38, 38, 64, 81, 104, 104, 155, 155, 171, 193, 193, 262, 305, 305, 350, 385, 726, 726], "ζ = 3/8*": [56, 56, 82, 86, 92, 92, 152, 152, 184, 198, 198, 234, 304, 304, 363, 380, 726, 726], "ζ = 1/2": [68, 68, 82, 82, 88, 88, 152, 152, 200, 200, 206, 206, 304, 304, 373, 373, 726, 726]}}, "density_of_states": {"bin_width_cm-1": 50, "percent_of_modes": [0, 9, 15, 18, 15, 11, 16, 3, 0, 0, 0, 0, 0, 0, 3, 7, 1]}, "mean_frequency_cm-1": 273, "mean_frequency_by_element_cm-1": {"Ca": 211, "Cu": 176, "N": 431}, "debye_temperature_of_the_mean_frequency_K": 523, "widest_gap_cm-1": 324, "branch_groups": [{"branches": 16, "range_cm-1": [0, 389], "kinetic_energy_percent": {"Ca": 37, "Cu": 36, "N": 26}}, {"branches": 2, "range_cm-1": [713, 804], "kinetic_energy_percent": {"N": 91}}], "zero_point_energy_meV_per_atom": 50.7, "vibrational_free_energy_meV_per_atom": {"50 K": 50, "100 K": 48, "200 K": 35, "298 K": 14, "600 K": -93, "1000 K": -291}, "vibrational_entropy_J_per_K_mol_atoms": {"50 K": 1.7, "100 K": 6.9, "200 K": 17.4, "298 K": 25.4, "600 K": 41.2, "1000 K": 53.5}, "isochoric_heat_capacity_J_per_K_mol_atoms": {"50 K": 4.2, "100 K": 11.4, "200 K": 18.4, "298 K": 21.1, "600 K": 23.7, "1000 K": 24.5}, "isochoric_specific_heat_at_298_K_J_per_g_K": 0.539, "mean_on_site_force_constant_N_per_m": {"Ca": 114, "Cu": 178, "N": 198}, "rms_displacement_along_one_axis_at_298_K_Å": {"Ca": 0.081, "Cu": 0.092, "N": 0.09}, "rms_displacement_along_one_axis_at_0_K_Å": {"Ca": 0.047, "Cu": 0.045, "N": 0.061}, "rms_displacement_by_axis_at_298_K_Å": {"Ca": {"c": 0.078, "perpendicular to c": 0.082}, "Cu": {"c": 0.111, "perpendicular to c": 0.081}, "N": {"c": 0.104, "perpendicular to c": 0.082}}}, "structure": {"cell": {"a": 3.667, "c": 6.755}, "sites": [["Ca", "2e", 0, 0, 0.25], ["Cu", "2b", 0.5, 0.5, 0], ["N", "2c", 0, 0.5, 0]], "relaxed_in": "r²SCAN", "starting_structure": "a calculated one from the Alexandria database"}, "ground_state": {"method": "r²SCAN", "program": "dft", "energy_above_hull_meV_per_atom": 0, "magnetic_order": "none"}, "notes_on_the_results": {"notes": ["The zone's boundary is listed only where a wave doubles the cell. The softest mode there has 59% of its kinetic energy on Cu and 34% on Ca, and moves the atoms mostly perpendicular to c.", "The remaining notes are on the crystal's structure and ground state.", "In r²SCAN, a gap as narrow as this crystal's is often half the real one, or less."]}, "run_times": {"this_property": ["r²SCAN single point, 7 runs (6 atoms, 576 k-points): 10 to 34 s each on 4 vCPUs (AMD EPYC), summing to 3.4 min.", "r²SCAN single point, 20 runs: from 16 s (12 atoms, 288 k-points) to 48 s (24 atoms, 144 k-points) on 16 vCPUs (AMD EPYC), summing to 8.2 min.", "r²SCAN DFPT permittivity and Born charges with their ground state (6 atoms, 392 k-points, 1,280-point k-mesh for the density and further k-points of its own for the field's response): 42 s on 4 vCPUs (AMD EPYC 9R45).", "phonopy, phonon spectrum and thermal properties from given force constants (6 atoms): 1 s on 4 vCPUs (AMD EPYC).", "phonopy, phonon density of states from given force constants (6 atoms): 2 s on 4 vCPUs (AMD EPYC).", "phonopy, phonon dispersion from given force constants (6 atoms): 2 s on 4 vCPUs (AMD EPYC).", "Together these used 2.5 vCPU-hours."]}}